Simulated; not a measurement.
{"formula": "Ti5Fe4Sb4", "space_group": "R3m", "property": "altermagnetism and spin splitting", "method": {"name": "r²SCAN", "program": "dft", "known_error": "Its classing of a given order agreed with a second analysis for all 137 antiferromagnets in our tests, so it is as sure as the calculated order and structure."}, "notes": ["The values leave out spin–orbit coupling.", "The remaining notes are on the crystal's structure and ground state.", "r²SCAN puts the magnetic metals Cr, Fe and Co too low in energy beside many of their compounds, so one that has been made can seem unstable, most of all where that element is among its competing phases.", "r²SCAN can give a metal moments that are too large, or that the real one lacks, and can choose the wrong order."], "values": {"is_altermagnet": false, "largest_spin_moment_within_a_sphere_μB": 1.91}, "structure": {"cell": {"a": 4.27, "c": 41.728}, "sites": [["Ti", "3a", 0, 0, 0], ["Ti", "3a", 0, 0, 0.0675], ["Ti", "3a", 0, 0, 0.2556], ["Ti", "3a", 0, 0, 0.5063], ["Ti", "3a", 0, 0, 0.7587], ["Fe", "3a", 0, 0, 0.1931], ["Fe", "3a", 0, 0, 0.4391], ["Fe", "3a", 0, 0, 0.6923], ["Fe", "3a", 0, 0, 0.9422], ["Sb", "3a", 0, 0, 0.133], ["Sb", "3a", 0, 0, 0.3725], ["Sb", "3a", 0, 0, 0.6289], ["Sb", "3a", 0, 0, 0.8804]], "relaxed_in": "r²SCAN", "starting_structure": "a calculated one from the Materials Project"}, "ground_state": {"method": "r²SCAN", "program": "dft", "energy_above_hull_meV_per_atom": 102, "magnetic_order": "antiferromagnetic"}, "notes_on_the_results": {"notes": ["In the calculated order, spins are parallel out to 6.13 Å, and opposed in all of the Fe2–Fe4 pairs at 7.25 Å and in none of the Fe1–Fe4 pairs at 7.37 Å. That leaves out the Fe atoms with smaller moments. An element's sites are numbered as they come in the structure. The real crystal's pattern can be another.", "It isn't an altermagnet, since a translation takes one spin's atoms to the other's, which makes the two spins' bands the same at every k-point. None of the orders that were searched is one."]}}